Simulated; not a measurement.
{"what": "Modifying a surface, as before an etch: added HBr, on bare Cu₂O(111)", "coverage": "9 HBr molecules in the cell, which is 7.3 per nm², or 9/4 for each (1×1) cell of the unreconstructed face", "series": "The coverage changes, through 1, 3, 6, 9 and 12 in the cell.", "method": "Plane-wave PAW DFT in our DFT code, with a smooth cutoff centred on 570 eV, a Γ-centred 2×2 mesh, a dipole correction, and Gaussian smearing of 0.02 eV, extrapolated to zero. Slabs and gases were relaxed in r²SCAN+rVV10. RPBE, rev-vdW-DF2 and HSE06 are single points on the r²SCAN+rVV10 structures and lattice, and of those only rev-vdW-DF2 has dispersion. The cell keeps the untreated lattice, so a modified layer can be strained. Energies have no zero-point, thermal or spin–orbit terms, and none is a barrier. Each slab's energy had a search for lower electronic states, spin-polarised ones included (a lighter one in HSE06). Each gas is the lowest of a few shapes, in each functional's own lowest spin, which needn't be the measured ground state.", "starting_surface": "Cu₆₄O₃₂, over 124.0 Å². The slab was cut from the bulk crystal, with 4 trilayers, of which the lowest 2 are held. Its back is bare and relaxed. This is the stoichiometric face, whose singly bonded Cu have sunk sideways, 1.6 Å from their sites, and move easily. A face without them may be more stable, and wasn't tried.", "search": "Basin hopping with short anneals, on the learned potentials PET-MAD-XS and PET-MAD-S (1.6), which have no spin, tried 10,616 structures, with the added atoms on the surface, in its bonds and beneath it. From the lowest, 400 more were tried on another learned potential. The lowest structures at a neighbouring coverage (after a further search) and with other added elements were also tried here, first on a learned potential. The surface's own atoms could move, but none was added or lost. A structure didn't count if a molecule had come off (but for a hydride that hydrogen bonds hold), if two like added atoms had bonded, if one lay among the held atoms, or if it stood over 6 Å above the starting top. DFT calculated 11 of them and relaxed 11, with PET-MAD-S choosing the optimiser's steps. 9 others went uncalculated, for want of time. The lowest in this cell needn't be the real surface's form, nor one that it can reach.", "known_errors": "This surface's values haven't been checked against measurements. On elemental metals, r²SCAN+rVV10 overbound 14 measured adatoms by a mean 12% of their bonds (0.41 eV), and RPBE erred by 5%. Against nine measured enthalpies of reactions among main-group gases, the bare electronic energies were off by a mean 2% (0.16 eV) in r²SCAN+rVV10, 8% in RPBE, 5% in rev-vdW-DF2 and 2% in HSE06. Against four of tungsten's fluorides, which also lack spin–orbit coupling, r²SCAN+rVV10 overbound by a mean 7% (0.9 eV). Removal energies haven't been checked against measurements, and aren't etch rates. They can jump by several eV between coverages, with how well the hole heals. Of about 1,600 whose remaining atoms another calculation also reached, a fifth were over 10% lower with the rest in its lowest known form. RPBE's removal energies can be far below the others'. In one test each on Si, TiN and HfO₂, relaxing the slabs in RPBE at its own volume raised them by 1, 5 and 19% (up to 0.65 eV), which closed under a fifth of that difference. A second search, twice as hard and from another seed, ended over 0.05 eV a cell above or below the first in 3 of 78 plain overlayers, and in 33 of 76 rebuilt layers. Those 33 differed by a median 3% of the mean reaction energy (0.04 eV), and four by over 10%. On the same structures and one k-point, VASP differed from our DFT code by a mean 0.7% in both 173 reaction energies (0.01 eV) and 100 removal energies (0.03 eV). Lower structures can still have been missed. A rebuilt layer's shift of levels depends on the structure that its search ended in, which all the methods share. In 76 such layers a second search moved it by a mean 22% (0.24 eV) in r²SCAN+rVV10, and by up to 2 eV, with a change of sign. It moved 78 plain overlayers' shifts by a mean 4%, and seven of those by 0.05 to 0.5 eV. ", "lowest_structure_in_r²SCAN+rVV10": "Back bonds broken in the cell: 28. Added atoms that lie beneath a neighbour, other than H on N, O or a halogen: 2. Atoms other than H, N, O, S and halogens that lie over 1.2 Å from the starting places that they best match: 9 Cu (up to 2.8 Å; 4 lifted by over 1.5 Å, and at most 2.7). With so many moved, another matching of the atoms could give far fewer broken and new bonds. Still whole: 0 of the 9 HBr. New bonds among the surface's own atoms: 14 Cu–Cu and 2 Cu–O. Formed, and still on the surface: 3 H₂O (3 bonded to an atom of the surface).", "reaction_energies_eV (negative is downhill)": [{"reaction": "HBr(g) → HBr(surface, split or whole)", "mean_from_the_starting_surface": {"r²SCAN+rVV10": -1.74, "RPBE": -1.08, "rev-vdW-DF2": -1.55, "HSE06": -1.62}, "methods_on_its_sign": "they agree", "mean_from_6_to_9_in_the_cell": {"r²SCAN+rVV10": -1.2, "RPBE": -0.51, "rev-vdW-DF2": -1.01, "HSE06": -1.33}}], "taking_off_an_atom": {"about": "The energy to take one atom of the surface into the gas, alone or with ligands from within 5 Å. PET-MAD-S ranked up to 12 unlike atoms that have enough within that reach, mostly with only their own and the nearest others, and DFT relaxed what the easiest of those left behind. That had no further search, so each value is an upper bound on its reaction's energy in this cell. A lone atom was taken from a modified site. Bonds and moves are net changes, since a like atom can drop into the hole. Only these products were tried.", "from_this_surface": [{"leaves_as": "CuBr(g)", "its_unpaired_electrons_in_r²SCAN+rVV10": 0, "energy_eV": {"r²SCAN+rVV10": 2.49, "RPBE": 0.78, "rev-vdW-DF2": 1.91, "HSE06": 1.4}, "methods_on_the_sign": "they agree", "bonds_cut": {"Cu–Cu": 2, "Cu–Br": 3, "Cu–O": 1}, "net_bonds_gained_by_the_rest": {"Cu–Cu": 1, "Cu–Br": -1}, "its_ligands": "It had 1 of its 1 ligand already.", "atoms_tried": 6, "largest_move_of_the_rest_Å": 3.55}, {"leaves_as": "H₂O(g)", "its_unpaired_electrons_in_r²SCAN+rVV10": 0, "energy_eV": {"r²SCAN+rVV10": 0.56, "RPBE": -0.04, "rev-vdW-DF2": 0.39, "HSE06": 0.33}, "methods_on_the_sign": "they disagree, though the two with dispersion agree", "bonds_cut": {"Cu–O": 1}, "net_bonds_gained_by_the_rest": {"Cu–Cu": 1}, "its_ligands": "It had 2 of its 2 ligands already.", "atoms_tried": 4, "largest_move_of_the_rest_Å": 0.7}]}, "the_modified_layer": {"about": "All in r²SCAN+rVV10, as means over each group. For the surface's own atoms, two numbers are the values before and after the modification. Bonds are judged by distance. A back bond joins two of the starting surface's atoms, other than H and terminal groups, and counts as broken once it's 25% longer or another atom has gone into it. ICOHP (more negative for a stronger covalent bond, and not a bond energy) and the bond order ICOBI come from our DFT code's own, still provisional projection, and compare only between bonds of the same elements. Bader's charges are left out where their basins are in doubt. Löwdin's depend on the projection, and show only trends.", "added_atoms": [{"atoms": "5 Br, bonded to 2 Cu", "height_over_those_Å": 1.13, "Bader_charge_e": -0.51, "Löwdin_charge_e": -0.44, "Br–Cu": {"length_Å": 2.369, "range_Å": [2.27, 2.48], "ICOHP_eV": -1.87, "ICOBI": 0.31}}, {"atoms": "2 Br, bonded to 3 Cu", "height_over_those_Å": 1.0, "Bader_charge_e": -0.49, "Löwdin_charge_e": -0.41, "Br–Cu": {"length_Å": 2.457, "range_Å": [2.32, 2.74], "ICOHP_eV": -1.48, "ICOBI": 0.24}}, {"atoms": "2 Br, bonded to 3 Cu, with at least one of those over 0.6 Å above it", "height_over_those_Å": -0.93, "Bader_charge_e": -0.51, "Löwdin_charge_e": -0.4, "Br–Cu": {"length_Å": 2.456, "range_Å": [2.27, 2.72], "ICOHP_eV": -1.49, "ICOBI": 0.22}}, {"atoms": "9 H, bonded to 1 O", "height_over_those_Å": 0.37, "Bader_charge_e": 0.61, "Löwdin_charge_e": 0.4, "H–O": {"length_Å": 0.975, "ICOHP_eV": -9.03, "ICOBI": 0.75}}], "lowest_and_highest_added_atom_over_the_starting_top_Å": [-0.78, 3.41], "mean_distance_to_the_nearest_like_added_atom_Å": {"H": 2.23, "Br": 3.79}, "the_surface's_atoms": [{"atoms": "6 Cu, bonded to 1 Br of the added atoms", "rise_Å": 0.25, "Bader_charge_e": [0.48, 0.49], "change_of_Löwdin_charge_e": -0.01, "back_bonds_an_atom": {"before": 4.5, "kept": 2.3, "broken": 2.2, "new": {"Cu": 2.5, "O": 0.2}}, "kept_back_bonds": {"to": "Cu, O", "length_Å": [2.363, 2.491], "ICOHP_eV": [-1.36, -1.19], "ICOBI": [0.203, 0.151]}}, {"atoms": "1 Cu, bonded to 3 Br of the added atoms", "rise_Å": 1.28, "Bader_charge_e": [0.63, 0.53], "change_of_Löwdin_charge_e": -0.03, "back_bonds_an_atom": {"before": 5.0, "kept": 1.0, "broken": 4.0, "new": {"Cu": 1.0}}, "kept_back_bonds": {"to": "O", "length_Å": [1.849, 2.2], "ICOHP_eV": [-2.67, -0.94], "ICOBI": [0.305, 0.125]}}, {"atoms": "3 lifted Cu, bonded to 3 Br of the added atoms", "rise_Å": 2.21, "Bader_charge_e": [0.53, 0.53], "change_of_Löwdin_charge_e": 0.01, "back_bonds_an_atom": {"before": 4.3, "kept": 0.3, "broken": 4.0, "new": {"Cu": 1.3, "O": 0.3}}, "kept_back_bonds": {"to": "O", "length_Å": [1.802, 2.127], "ICOHP_eV": [-3.28, -1.33], "ICOBI": [0.426, 0.15]}}, {"atoms": "1 lifted Cu, bonded to 4 Br of the added atoms", "rise_Å": 1.89, "Bader_charge_e": [0.63, 0.46], "change_of_Löwdin_charge_e": -0.09, "back_bonds_an_atom": {"before": 5.0, "kept": 0.0, "broken": 5.0, "new": {"Cu": 3.0}}}, {"atoms": "3 O, bonded to 1 H of the added atoms", "rise_Å": -0.19, "Bader_charge_e": [-1.1, -1.18], "change_of_Löwdin_charge_e": 0.17, "back_bonds_an_atom": {"before": 3.3, "kept": 2.7, "broken": 0.7}, "kept_back_bonds": {"to": "Cu", "length_Å": [1.821, 1.924], "ICOHP_eV": [-3.04, -2.29], "ICOBI": [0.389, 0.277]}}, {"atoms": "1 O, bonded to 2 H of the added atoms", "rise_Å": -0.01, "Bader_charge_e": [-1.14, -1.26], "change_of_Löwdin_charge_e": 0.3, "back_bonds_an_atom": {"before": 4.0, "kept": 1.0, "broken": 3.0}, "kept_back_bonds": {"to": "Cu", "length_Å": [1.869, 1.853], "ICOHP_eV": [-2.63, -2.71], "ICOBI": [0.327, 0.309]}}, {"atoms": "2 lifted O, bonded to 2 H of the added atoms", "rise_Å": 3.03, "Bader_charge_e": [-1.08, -1.18], "change_of_Löwdin_charge_e": 0.28, "back_bonds_an_atom": {"before": 3.0, "kept": 0.5, "broken": 2.5, "new": {"Cu": 0.5}}, "kept_back_bonds": {"to": "Cu", "length_Å": [1.802, 2.127], "ICOHP_eV": [-3.28, -1.33], "ICOBI": [0.426, 0.15]}}], "broken_back_bonds_in_the_cell": 28}, "levels_eV": {"about": "The edges are the highest filled and lowest empty levels on the mesh, from the vacuum over the top face. The whole slab's are often states of its untreated back, so the upper half's take only levels with a third or more of their weight above about the starting slab's middle, and can jump by 1 eV or more as a level crosses that share. They are a thin slab's, which may be surface states, and aren't the bulk's ionisation energy or electron affinity.", "edges": {"r²SCAN+rVV10": {"before": {"whole_slab": [-5.18, -4.31], "upper_half": [-5.18, -4.31]}, "after": {"whole_slab": [-5.31, -4.39], "upper_half": [-5.31, -3.95]}}, "HSE06": {"before": {"whole_slab": [-5.82, -3.77], "upper_half": [-5.82, -3.77]}, "after": {"whole_slab": [-6.17, -4.07], "upper_half": [-6.17, -3.62]}}}, "rise_of_the_vacuum_level_over_the_held_atoms'_potential": {"r²SCAN+rVV10": 0.14, "RPBE": 0.2, "rev-vdW-DF2": 0.09, "HSE06": 0.36}}, "other_structures": {"others_that_r²SCAN+rVV10_relaxed_to_within_0.01_to_0.2_eV_a_cell": 6, "some_with_other_sites_or_bonds (which needn't be the next lowest)": [{"r²SCAN+rVV10_energy_above_this_one_eV_a_cell": 0.06, "added_atoms": "9 H bonded to 1 O; 4 Br bonded to 3 Cu; 3 Br bonded to 2 Cu; 1 Br bonded to 3 Cu, with at least one of those over 0.6 Å above it; 1 Br bonded to 4 Cu, with at least one of those over 0.6 Å above it. Broken bonds of the surface's own: 27. New ones: 14."}]}, "structure": {"about": "Relaxed in r²SCAN+rVV10, in Cartesian Å, and without its 48 deepest atoms.", "cell": [[11.965, 0.0, 0.0], [-5.982, 10.362, 0.0], [0.0, 0.0, 28.0]], "added": ["H 2.38 9.17 13.99", "H 7.98 0.28 13.83", "H -0.33 4.24 13.43", "H 1.11 3.85 13.05", "Br 4.48 8.15 12.91", "Br 0.47 6.96 12.72", "Br 9.19 1.92 12.56", "Br 0.97 0.36 12.20", "Br 3.31 4.41 12.12", "Br -3.41 6.10 12.12", "Br 4.92 0.68 12.11", "H 6.22 3.62 11.25", "H -3.17 8.96 11.23", "Br 2.20 9.48 10.20", "H 8.80 2.13 10.19", "Br -0.88 3.96 10.07", "H 0.69 7.57 9.86", "H 7.43 2.86 9.79"], "others": ["O 1.61 9.76 13.92", "O 0.24 3.48 13.27", "Cu 0.56 9.33 12.11", "Cu 2.79 6.77 12.03", "Cu 4.29 10.27 11.76", "Cu -0.46 2.20 11.71", "Cu -1.20 6.20 11.15", "O 6.20 3.66 10.28", "O -3.20 8.96 10.26", "Cu 0.15 0.37 10.03", "Cu 4.00 8.10 10.00", "Cu 3.07 5.21 10.00", "Cu 5.38 0.38 9.91", "Cu -3.39 5.93 9.85", "Cu 5.87 5.43 9.74", "Cu 7.15 8.15 9.71", "Cu 4.53 2.98 9.69", "Cu 1.13 3.01 9.66", "Cu 2.78 0.41 9.66", "Cu -1.62 8.15 9.62", "O 5.57 7.23 9.49", "O -0.07 7.09 9.49", "O 2.82 2.25 9.48", "O 8.18 2.28 9.45", "O 11.66 0.40 8.21", "O 2.74 5.59 8.20", "O 5.75 0.37 8.08", "O 8.72 5.58 8.03", "Cu 5.65 7.27 7.66", "Cu 2.81 2.19 7.65", "Cu -0.07 7.17 7.65", "Cu 8.56 2.19 7.64", "Cu 4.24 4.72 7.50", "Cu -4.78 9.91 7.50", "Cu 2.79 7.28 7.45", "Cu -1.76 9.88 7.44", "Cu 1.30 4.68 7.44", "Cu 4.26 9.86 7.43", "Cu -0.20 2.09 7.42", "Cu -3.24 7.33 7.41", "Cu 5.70 2.10 7.39", "Cu 7.21 4.74 7.35", "Cu 1.25 9.90 7.34", "Cu -1.75 4.73 7.31", "O -3.28 9.06 6.75", "O 2.77 9.01 6.75", "O 5.71 3.84 6.75", "O -0.22 3.83 6.74"]}, "run_times": ["r²SCAN+rVV10 relaxation of the starting surface in our DFT code, with other functionals' single points (96 atoms): 4,288 s on 16 vCPUs (Intel Xeon).", "r²SCAN+rVV10 relaxations of a gas in our DFT code, with other functionals' single points, 3 runs (2 to 3 atoms): 320 to 800 s each on 8 vCPUs (AMD EPYC, Intel Xeon).", "relaxations with the treatment undone, on the learned potential PET-MAD-S (1.6): 45 s on 16 vCPUs (AMD EPYC 9755).", "HSE06 single points in our DFT code, from r²SCAN+rVV10's states (96 atoms): 1,711 s on 32 vCPUs (AMD EPYC).", "basin hopping on the learned potentials PET-MAD-XS and PET-MAD-S (1.6), 3 runs (114 atoms): 3,559 to 4,013 s each on 16 vCPUs (AMD EPYC).", "random changes to structures, with no calculation, 2 runs: 7 to 10 s each on 4 vCPUs (AMD EPYC).", "relaxations with a learned potential, and not DFT, 5 runs (114 atoms): 2 to 42 s each on one shared H100.", "r²SCAN+rVV10 relaxations of a coverage's candidates in our DFT code, with other functionals' single points (114 atoms): 22,909 s on 16 vCPUs (Intel Xeon).", "r²SCAN+rVV10 relaxations of the surfaces that products leave behind, in our DFT code, with other functionals' single points (111 atoms): 3,787 s on 16 vCPUs (AMD EPYC).", "HSE06 single points in our DFT code, from r²SCAN+rVV10's states (114 atoms): 157 s on one H100."]}